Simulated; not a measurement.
{"step": "Ti(HCl)NCl* → TiNCl* + HCl*", "face": "TiN(100)", "about": "Part of a network of reactions for the thermal atomic layer deposition of TiN on itself. The slab was cut from the crystal at rev-vdW-DF2's lattice (a = 4.230 Å), and is 6.4 Å thick, with its lowest 50% of atoms held and N and Ti outermost. In rev-vdW-DF2 it had the lowest surface energy of 6 endings with the film's own formula, of 6 low-index faces that aren't polar, each in its smallest cell. In rev-vdW-DF2's tests of this slab with Cl, CO and an adatom, a finer k-mesh than the energies' moved an energy of adsorption by up to 0.03 eV (1.4%), a wider cell (where the site was the same) by 0.010 eV (0.5%), and more held layers by 0.12 eV (6.2%), where the percentages are of those energies' mean size. Its low work function can bring the program's warning of density in the vacuum, but 7.5 Å more vacuum moved the energies of NH₃, NH₂ and Br by under 0.001 eV (0.1% of their binding). Vibrations are taken on a rigid slab, so by the reduced mass the stretch of a bond to one of its N, other than H's, can be a quarter or more too low.", "method": "Plane-wave PAW DFT in our DFT code. rev-vdW-DF2 made the structures and vibrations, from starts that learned potentials proposed, and r²SCAN+rVV10, optB88-vdW and RPBE are single points on those structures. optB88-vdW is close kin to rev-vdW-DF2, so their agreement shows little, and RPBE has no dispersion, so it binds large fragments too weakly. A star marks what is adsorbed. Each fragment is alone in its cell on a clean face, where a film that grows is crowded and rough. Energies are electronic, with no zero-point energy unless they say so. The slab is Ti48N48, with its lowest 48 atoms held, in a cell of 1.07 nm² by 25 Å, with a dipole correction. Its k-mesh is 2×2 shifted for structures and 3×3 for energies, which are extrapolated from a Gaussian smearing of 0.2 eV. Each energy had a search for lower electronic states. rev-vdW-DF2's also tested for a magnet, and the other methods have spin only where it found one. Wavenumbers are with the slab held still, so by the reduced mass the stretch of a bond to one of its atoms is too low, by up to about half where that atom is much the lighter. Reactants and products are each at their lowest found, and apart, from runs that aren't among those timed here. Atoms count as bonded within 1.22 times the sum of their covalent radii plus 0.1 Å, and hollows of different stacking aren't told apart.", "search": "The learned potential PET-MAD began 18 scans and 40 guesses with the bonds half made, and refined the lowest, which it also tried at 24 other places. Another learned potential climbed from 32 copies of the lowest tops. DFT tried 2 of the lowest paths, and a lower one may exist. Moves between sites and conformers are taken to be faster than the step. One calculator jumped between all these structures, which is the likely cause of any warning on its trajectory's energy.", "known_errors": ["Against 15 barriers of small molecules on Ru, Rh, Ir and NiAl, derived from measurements (three are those of functionals that match molecular beams, one of them RPBE), the mean absolute error was 0.41 eV (46% of the mean size) in rev-vdW-DF2, 0.50 (55%) in r²SCAN+rVV10, 0.35 (39%) in optB88-vdW and 0.16 (18%) in RPBE. On average rev-vdW-DF2 put the 7 from the gas 0.56 eV (77%) too low, the 5 splittings on the surface 0.29 eV (31%) too low and the 3 recombinations 0.28 eV (22%) too high. In rev-vdW-DF2, 29 differences between them of over 0.2 eV (0.87 on average) were 58% off, and 86% had the right sign. So rev-vdW-DF2 missed our pass mark (0.2 eV and 25%, with differences under 50% off and 85% right in sign). RPBE met it. Trends between faces are barely tested. No measured case had a halogen, a precursor or a large ligand, or was on Mo or a silicide.", "In all 26 whole reactions that were checked against tabulated enthalpies (of metal halides, carbonyls and RuO₄), all four methods put the way from the gaseous precursor to the film too far uphill, by a mean 1.6 to 1.9 eV a molecule (47% to 57% of the mean size). Their spread doesn't show this error, and how it's shared among the steps is unknown.", "A random 162 steps were searched again on PET-MAD alone, about three times as hard and from another seed. In rev-vdW-DF2 its top was over 0.1 eV lower (about 14% of a typical barrier) in 24, and that much higher in 11. Only 10 of the lower ones were converged saddles that lead to the products, and those were at most 0.5 eV lower.", "As a test of the program alone, VASP made r²SCAN+rVV10 single points on the same structures for 1099 steps of smaller fragments without spin. Its barriers differed from our DFT code's by a mean 0.004 eV (0.6% of their mean size), and by at most 0.03."], "outcome": "The top is a saddle that was converged on DFT's forces, with a negative curvature along its mode. DFT relaxations from its two sides gave the structures before and after it. Those could stop at 0.05 eV/Å, so either may be a shelf and no true minimum.", "top_above_the_reactants_eV": {"rev-vdW-DF2": 0.17, "r²SCAN+rVV10": -0.01, "optB88-vdW": 0.13, "RPBE": 0.14, "range": "0.18 eV, 160% of their mean size (0.18 eV without RPBE)"}, "rates": {"about": "By transition-state theory, at kT/h over the highest in free energy of the top and the two sides, with no tunnelling, diffusion or count of equivalent paths. Where two fragments meet, a constant is per site, and is to be multiplied by both coverages. The adsorbate's atoms vibrate harmonically on a rigid slab, with imaginary modes and those under 50 cm⁻¹ raised to that, which understates the entropy of what is loosely bound.", "°C": [200, 300, 400], "forward": {"rev-vdW-DF2_zero_point_change_to_the_top_eV": 0.01, "rev-vdW-DF2_prefactor_over_the_top_at_300_°C_per_s": "2.5e+12", "log10_rate_constant_per_s": {"rev-vdW-DF2": [10.4, 10.8, 11.0], "r²SCAN+rVV10": [12.4, 12.4, 12.4], "optB88-vdW": [10.8, 11.1, 11.3], "RPBE": [10.8, 11.1, 11.3], "range": [2.0, 1.6, 1.4], "range_without_RPBE": [2.0, 1.6, 1.4]}}}, "in_rev-vdW-DF2": {"apart": {"Ti(HCl)NCl*": "Ti to 1 N and 4 Ti; Cl to 1 Ti; N to 1 Ti", "TiNCl*": "Ti to 1 N and 4 Ti; Cl to 1 Ti; N to 1 Ti"}, "along_the_path": {"before": {"eV_against_the_top_on_the_structures_mesh": -0.07, "parting_Ti1–Cl2_Å": 2.65, "bonded": "Ti to 1 N and 4 Ti; Cl to 1 Ti (×2); N to 1 Ti"}, "top": {"eV_against_the_top_on_the_structures_mesh": 0.0, "parting_Ti1–Cl2_Å": 3.49, "bonded": "Ti to 1 N and 4 Ti; Cl to 1 Ti; N to 1 Ti"}, "after": {"eV_against_the_top_on_the_structures_mesh": -0.17, "parting_Ti1–Cl2_Å": 4.6, "bonded": "Ti to 1 N and 4 Ti; Cl to 1 Ti (×2); N to 1 Ti"}}, "at_the_top": {"bonds_to_the_slab_Å": {"Ti1–N(s)": [1.93], "Ti1–Ti(s)": [2.74, 2.92, 3.06, 3.14], "Cl4–Ti(s)": [2.75], "N5–Ti(s)": [1.85]}, "own_bonds_Å": {"Cl2–H3": 1.33, "Ti1–Cl4": 2.45, "Ti1–N5": 1.77}, "bader_charge_e": -0.57, "bader_charges_e": {"Ti1": 1.44, "Cl2": -0.4, "H3": 0.33, "Cl4": -0.71, "N5": -1.23}, "work_function_eV": {"clean": 3.17, "with_it": 3.99}, "d_band_centre_of_the_bonded_atoms_when_clean_eV": 0.79, "moment_of_the_cell_μB": 0.81, "largest_move_of_a_slab_atom_Å": 0.41, "wavenumbers_cm-1": "39i 50 66 79 103 141 168 193 256 355 461 511 587 769 2316", "structure_Å": "Ti1 0.00 0.00 1.95; Cl2 0.25 3.35 2.93; H3 1.24 2.45 2.95; Cl4 2.26 0.63 2.68; N5 -1.75 -0.21 2.06; Ti(s) -2.13 -0.26 0.25; Ti(s) 0.45 -2.01 -0.11; Ti(s) -0.41 2.33 -0.11; Ti(s) 2.20 0.60 -0.08; N(s) 0.03 0.16 0.03"}}, "notes": ["HCl* has no energy, as it relaxed to Cl* + H*."], "doubts": ["Some of these results are doubtful; see the notes after them."], "notes_on_the_results": {"doubts": ["No minimum was found for HCl on this face, so the barrier leaves out the products. With HCl as a gas they lie 0.53 eV above the reactants in rev-vdW-DF2, and 0.36 eV above this top, so freeing it takes at least that much more."]}, "run_times": ["a search for a fragment's poses with the learned potential PET-MAD (101 atoms): 762 s on 16 vCPUs (Intel Xeon).", "a search for a step's saddles with the learned potential PET-MAD (101 atoms): 2,319 s on 16 vCPUs (Intel Xeon).", "rev-vdW-DF2 search for a saddle and its ends in our DFT code, with the learned potential PET-MAD choosing the steps, 2 runs (101 atoms): 1,418 to 1,615 s each on 16 vCPUs (Intel Xeon).", "rev-vdW-DF2 relaxation of a slab in our DFT code (96 atoms): 72 s on 16 vCPUs (Intel Xeon).", "rev-vdW-DF2 single point on a slab in our DFT code, with a search for lower electronic states, 2 runs (96 atoms): 53 to 339 s each on 16 vCPUs (AMD EPYC, Intel Xeon).", "r²SCAN+rVV10 single point on a slab in our DFT code, with a search for lower electronic states (96 atoms): 141 s on 16 vCPUs (AMD EPYC).", "optB88-vdW single point on a slab in our DFT code, with a search for lower electronic states (96 atoms): 53 s on 16 vCPUs (AMD EPYC).", "RPBE single point on a slab in our DFT code, with a search for lower electronic states (96 atoms): 125 s on 16 vCPUs (Intel Xeon).", "searches for saddles and their ends with a learned potential, and not DFT (101 atoms): 16 s on one shared H100.", "rev-vdW-DF2 single point on a slab in our DFT code, with a search for lower electronic states (101 atoms): 180 s on 32 vCPUs (AMD EPYC).", "r²SCAN+rVV10 single point on a slab in our DFT code, with a search for lower electronic states (101 atoms): 223 s on 32 vCPUs (AMD EPYC).", "optB88-vdW single point on a slab in our DFT code, with a search for lower electronic states (101 atoms): 173 s on 32 vCPUs (AMD EPYC).", "RPBE single point on a slab in our DFT code, with a search for lower electronic states (101 atoms): 215 s on 32 vCPUs (Intel Xeon).", "rev-vdW-DF2 force constants of an adsorbate by finite differences in our DFT code (101 atoms): 629 s on 16 vCPUs (AMD EPYC)."]}